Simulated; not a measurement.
{"formula": "Li4GeS4", "space_group": "Pnma", "property": "effective masses", "method": {"name": "r²SCAN without spin–orbit coupling or phonons, as the bare bands' conductivity masses, averaged over each edge's carriers at 300 K", "program": "The DFT code and BoltzTraP2 26.3.1", "known_error": "In our tests against HSE06 with spin–orbit coupling, r²SCAN's mean masses were 8% off for the electrons of 12 semiconductors and 13% off for the holes of nine, which were mostly too light."}, "notes": ["A carrier's mass is the harmonic mean over directions.", "The distance to the next band is the least at one k-point, among the states within 0.1 eV of the edge.", "Coordinates of k are in the reciprocal axes of the conventional cell.", "The remaining notes are on the crystal's structure and ground state.", "The gap in r²SCAN is typically 20 to 30% too narrow, by our tests."], "structure": {"cell": {"a": 14.056, "b": 7.744, "c": 6.172}, "sites": [["Li", "4a", 0, 0, 0], ["Li", "4c", 0.0874, 0.25, 0.3724], ["Li", "8d", 0.1778, 0.5012, 0.8135], ["Ge", "4c", 0.4112, 0.25, 0.851], ["S", "4c", 0.0621, 0.25, 0.7684], ["S", "4c", 0.414, 0.25, 0.2091], ["S", "8d", 0.1563, 0.5141, 0.2186]], "relaxed_in": "r²SCAN", "starting_structure": "a measured one from the Crystallography Open Database"}, "values": {"electron_mass_mₑ": 0.79, "electron_masses_by_direction_mₑ": {"along b": 0.49, "along a": 0.97, "along c": 1.4}, "electron_density_of_states_mass_mₑ": 1.3, "effective_density_of_conduction_states_at_300_K_per_cm3": 3.7e+19, "conduction_bottom_at": "near k = (0, 0, 0.33)", "distance_to_the_next_conduction_band_eV": 0.04, "hole_mass_mₑ": 1.6, "hole_masses_by_direction_mₑ": {"along c": 0.98, "along b": 1.7, "along a": 4.3}, "hole_density_of_states_mass_mₑ": 2.1, "effective_density_of_valence_states_at_300_K_per_cm3": 7.6e+19, "valence_top_at": "Γ", "distance_to_the_next_valence_band_eV": 0.0}, "ground_state": {"method": "r²SCAN", "program": "dft", "energy_above_hull_meV_per_atom": 0, "magnetic_order": "none"}, "run_times": {"this_property": ["r²SCAN single point with band energies, 6 runs (36 atoms, 18 k-points): from 12 s (bands at 24 k-points) to 59 s (bands at 320 k-points) on 16 vCPUs (AMD EPYC), summing to 3.9 min.", "BoltzTraP2, band interpolation and Boltzmann transport (36 atoms, 12 bands, 485 irreducible k-points): 8 s on 4 vCPUs (Intel Xeon).", "Together these used 63 vCPU-minutes."]}}